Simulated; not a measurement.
{"film": "amorphous SiOCN with 11% H", "gas": "NH₃", "bond": "Si–N", "reaction": "Si–N + NH₃ → Si–NH₂ + H–N", "method": "Plane-wave PAW DFT in VASP 6.6.1, at Γ, in fixed periodic cells with one molecule and no spin. The learned potential PET-MAD, with D3(BJ), proposed paths from each bond's roomiest sides, chose the bonds that DFT repeats, and chose the optimiser's steps. r²SCAN+rVV10 converged every minimum and saddle on its own forces at 400 eV, and relaxed down both sides of each saddle. Vibrations, and the energies that an outcome or a doubt quotes, are also at those settings. The other energies are single points at those structures, at 600 eV and with harder PAW datasets for most non-metals, in r²SCAN+rVV10, r²SCAN, rev-vdW-DF2 and PBE0-D3(BJ), of which the last three may prefer other structures. The top and the products were also tried as a triplet and with opposed spins, in r²SCAN+rVV10.", "cells": "The film is modelled by 5 periodic cells, with no surface, which were chosen from 12 for a low energy and a wide gap. Each was built from chosen groups, with no dangling bond, by Wooten, Winer and Weaire's bond switching on our own rough springs, at a chosen 2.25 g/cm³, so its chemistry is assumed, and a deposited film has more defects. The learned potential PET-MAD-S 1.6 then relaxed each, with or without a brief anneal, and kept whichever of 40 or more local disturbances lowered it, and r²SCAN+rVV10 relaxed it to zero stress. This record uses 3 of them, with their atoms relaxed again in VASP.", "atoms_in_a_cell": {"Si": 40, "O": 40, "N": 18, "C": 10, "H": 14}, "check_against_measurements": "These reactions missed our check against the literature, which is thin, and covers only H₂O and H₂ at Si–O, Ge–O, Si–Si and Si–N. With zero-point energies, r²SCAN+rVV10's lowest energies of reaction were 0.5 to 1.6 eV under four measured enthalpies, in silica, a sodium silicate and amorphous silicon, with one sign right. That mean error of 1.1 eV, or 530% of their size, misses both our first mark of 35% and the looser 0.3 eV that replaced it. Looking afterwards, we found each measured value between our lowest and typical ones, so these quickly made cells' most strained bonds are probably weaker than those that such measurements see. Only two of three measured orders were right, as H₂ came out harder to free from silicon than from its nitride. Two barriers met their mark of 25% on average, which says little: H₂'s release from silicon was 36% too high, and SiO₂'s typical barrier for H₂O matched a value that a model only extrapolates from the growth of cracks.", "known_errors": "In 14 such reactions of small molecules, all four functionals put the top too low against CCSD(T), by 0.16 to 0.23 eV on average (12 to 18%). So their agreement doesn't bound the error, and a rate may be 10³ to 10⁴ times too high at 25 °C, though tunnelling would raise the true one. Their energies of reaction were 0.03 to 0.05 eV off (4 to 8%). At 26 bonds in films, none of them a sulphide or selenide, our second DFT code agreed in r²SCAN+rVV10 to about 0.01 eV (1 to 2%). So did a 2×2×2 mesh, but for In₂O₃ and silicon's Si–Si, where it was 0.05 to 0.08 eV higher (3 to 13%). The search can miss the molecule's lowest pose near a bond, which leaves a barrier too low. The rest is by the learned potential. In a cell twice as wide, tops moved by 0.05 eV on average (3%) and products by 0.08 eV (13%), mostly down. The choice of random bonds leaves a typical value unsure by about 0.2 eV (11% of a top, and 27% of an energy of reaction), and a lowest value depends on these cells' few most strained bonds. In eight cases of silicon's compounds with no metal, a search with twice the effort moved no lowest or median top or energy of reaction by over 0.07 eV (7% of their mean size).", "definitions": "The molecule H–Y splits across one of the film's bonds M–X, to give M–Y and X–H. Here M is Si, X is N, and Y is the molecule's N. Energies over the free gas include the strain of making room in a cell of fixed volume, which a surface would spare, and which can outweigh the bonds' own energies in a dense film or for a large molecule. The molecule reacts alone, inside the film. A second molecule, a surface, a charge or a radical can lower the barrier greatly. Other reactions, as where H goes to an atom that isn't bonded to M, weren't searched, and may be easier or end lower. These products too may lie lower once they have moved further apart. The top is the path's highest saddle, and the barrier counts from the lowest minimum found before it, which is usually the intact molecule near the bond or bound to M. Its way through the film to that minimum isn't included, and may be the slower step. The potential also proposed other forms of the molecule and of the products near the path's two ends, and the ways between those and the path weren't followed. The energy of reaction is that of the products' lowest form found. Where the film relaxed lower once the gas was taken away, energies count from that. Rates are for one bond, by harmonic transition-state theory, with no tunnelling or back reaction. Only the molecule, M, X and X's own H vibrate, none more softly than 60 cm⁻¹. A prefactor goes with the barrier as given, and so holds the zero-point term. The rate at 1 bar is the rate once there times the chance that a molecule is there, in equilibrium with an ideal gas, and free energies have each gas at 1 bar. The film needn't last at these temperatures.", "search": "The cells have 150 such bonds. The potential searched 24 at random, and 24 more whose tops or products were their cell's lowest in a quicker look at the rest. At the random ones it found a saddle at 22 and other bonds reacting too or instead at 2. Those counts aren't DFT's. At each bond with a barrier the potential then tried eight more poses of the intact molecule, and any in which the film had moved far or settled was passed over. DFT relaxed the lowest if it looked likely to add at least 0.08 eV and a tenth to the barrier, beyond any lasting change of the film at the path's start. ", "summary_eV": {"the lowest top over the free gas": {"r²SCAN+rVV10": 0.35, "r²SCAN": 0.6, "rev-vdW-DF2": 0.48, "PBE0-D3(BJ)": 0.31}, "the barrier at the bond with the lowest top": {"r²SCAN+rVV10": 0.94, "r²SCAN": 0.94, "rev-vdW-DF2": 1.0, "PBE0-D3(BJ)": 0.9}, "the lowest energy of reaction": {"r²SCAN+rVV10": -1.08, "r²SCAN": -0.83, "rev-vdW-DF2": -0.86, "PBE0-D3(BJ)": -1.03}, "a typical top over the free gas": {"r²SCAN+rVV10": 2.77, "r²SCAN": 3.05, "rev-vdW-DF2": 2.72, "PBE0-D3(BJ)": 2.72, "note": "It's over 3 bonds. M and X stay bonded at 1 of them. A doubt at one of them: The path's own end is only 0.07 eV under its top, so the way on to the products' lowest form may pass higher."}, "a typical barrier": {"r²SCAN+rVV10": 2.66, "r²SCAN": 2.69, "rev-vdW-DF2": 2.6, "PBE0-D3(BJ)": 2.64, "note": "It's over 3 bonds. M and X stay bonded at 1 of them. A doubt at one of them: The path's own end is only 0.07 eV under its top, so the way on to the products' lowest form may pass higher."}, "a typical energy of reaction": {"r²SCAN+rVV10": 1.43, "r²SCAN": 1.71, "rev-vdW-DF2": 1.5, "PBE0-D3(BJ)": 1.38, "note": "It's over 3 bonds. M and X stay bonded at 1 of them."}}, "methods_agree_on": {"the sign of the lowest energy of reaction": true, "the sign of a typical energy of reaction": true, "the order of the bonds' tops": true, "the order of their energies of reaction": true}, "bonds": [{"cell": 2, "atoms_M_and_X": [2, 90], "chosen_for": "a low top and low products", "outcome": "The path has one saddle. The barrier counts from another minimum of the molecule's, which lies 0.13 eV under the path's start.", "over_the_free_gas_and_the_bare_film_eV": {"before the top": {"r²SCAN+rVV10": -0.66, "r²SCAN": -0.44, "rev-vdW-DF2": -0.63, "PBE0-D3(BJ)": -0.66}, "top": {"r²SCAN+rVV10": 0.43, "r²SCAN": 0.68, "rev-vdW-DF2": 0.48, "PBE0-D3(BJ)": 0.46}, "products": {"r²SCAN+rVV10": -1.08, "r²SCAN": -0.83, "rev-vdW-DF2": -0.86, "PBE0-D3(BJ)": -1.03}}, "barrier_eV": {"r²SCAN+rVV10": 1.09, "r²SCAN": 1.12, "rev-vdW-DF2": 1.11, "PBE0-D3(BJ)": 1.12}, "r²SCAN+rVV10": {"zero-point_energies_to_add_eV": {"before the top": 0.05, "top": 0.02, "products": 0.08}, "top's_imaginary_wavenumber_with_the_rest_of_the_film_held_per_cm": 796, "bare_film": {"M's_neighbours_Å": "O 1.62, O 1.65, N 1.69, N 1.75", "X's_neighbours_Å": "Si 1.75, Si 1.78, Si 1.80", "angles_at_X_from_M_degrees": [125, 126], "distances_Å": {"M–X": 1.75}, "Bader_charges": {"M": 3.18, "X": -2.29}, "gap_at_Γ_eV": {"r²SCAN+rVV10": 4.34, "PBE0-D3(BJ)": 6.04}}, "before the top": {"distances_Å": {"M–X": 1.75, "M–Y": 3.92, "Y–H": 1.02, "X–H": 3.18}, "Bader_charges": {"M": 3.18, "X": -2.29, "Y": -1.21, "H": 0.41}, "Y's_neighbours_Å": "H 1.02, H 1.02, H 1.02", "gap_at_Γ_eV": {"r²SCAN+rVV10": 4.34, "PBE0-D3(BJ)": 6.04}}, "top": {"distances_Å": {"M–X": 2.62, "M–Y": 1.81, "Y–H": 1.2, "X–H": 1.52}, "Bader_charges": {"M": 3.18, "X": -2.15, "Y": -1.54, "H": 0.51}, "gap_at_Γ_eV": {"r²SCAN+rVV10": 4.32, "PBE0-D3(BJ)": 6.05}}, "products": {"distances_Å": {"M–X": 3.3, "M–Y": 1.67, "Y–H": 3.15, "X–H": 1.01}, "Bader_charges": {"M": 3.19, "X": -2.01, "Y": -1.69, "H": 0.47}, "Y's_neighbours_Å": "H 1.01, H 1.01, Si 1.67", "gap_at_Γ_eV": {"r²SCAN+rVV10": 4.37, "PBE0-D3(BJ)": 6.04}}, "atoms_about_M_at_the_top_Å": "Si(M) 0.00 0.00 0.00; O -1.04 0.27 -1.20; O -0.90 -1.16 0.76; N 1.55 -0.65 0.26; N(Y) 0.25 1.71 0.54; H(H) 0.83 1.83 -0.49; H 2.28 -0.25 -0.31; H 0.86 1.85 1.35; H -0.54 2.35 0.59; N(X) 1.20 1.36 -1.89; Si -1.48 -2.28 -0.28; O -0.79 -2.30 -1.76; Si 0.23 2.19 -3.04; Si 2.61 0.78 -2.67; O 2.24 -0.34 -3.84; O 0.87 3.71 -3.14; N 3.23 2.12 -3.61", "rates": {"25 °C": {"log10_prefactor_per_s": 11.6, "log10_rate_once_there_per_s": -6.8, "log10_rate_at_1_bar_per_s": -6.8, "its_range_over_the_methods": [-7.5, -6.8], "free_energy_of_reaction_eV": -0.57}, "400 °C": {"log10_prefactor_per_s": 10.8, "log10_rate_once_there_per_s": 2.6, "log10_rate_at_1_bar_per_s": 1.2, "its_range_over_the_methods": [-0.6, 1.2], "free_energy_of_reaction_eV": 0.01}, "900 °C": {"log10_prefactor_per_s": 10.5, "log10_rate_once_there_per_s": 5.8, "log10_rate_at_1_bar_per_s": 2.8, "its_range_over_the_methods": [1.7, 2.8], "free_energy_of_reaction_eV": 0.71}}}}, {"cell": 3, "atoms_M_and_X": [4, 89], "chosen_for": "being typical", "outcome": "The path has 2 saddles. The barrier counts from another minimum of the molecule's, which lies 0.44 eV under the path's start. That minimum was found close by in another search, which may not be among these runs.", "over_the_free_gas_and_the_bare_film_eV": {"before the top": {"r²SCAN+rVV10": -0.6, "r²SCAN": -0.34, "rev-vdW-DF2": -0.52, "PBE0-D3(BJ)": -0.59}, "top": {"r²SCAN+rVV10": 2.58, "r²SCAN": 2.87, "rev-vdW-DF2": 2.52, "PBE0-D3(BJ)": 2.56}, "products": {"r²SCAN+rVV10": 1.2, "r²SCAN": 1.5, "rev-vdW-DF2": 1.18, "PBE0-D3(BJ)": 1.22}}, "barrier_eV": {"r²SCAN+rVV10": 3.18, "r²SCAN": 3.21, "rev-vdW-DF2": 3.04, "PBE0-D3(BJ)": 3.15}, "r²SCAN+rVV10": {"zero-point_energies_to_add_eV": {"before the top": 0.09, "top": 0.02, "products": 0.12}, "top's_imaginary_wavenumber_with_the_rest_of_the_film_held_per_cm": 339, "each_step's_start,_saddle_and_end_over_the_path's_start,_at_the_search's_settings,_eV": [[0.0, 2.73, 2.71], [2.71, 2.72, 1.36]], "bare_film": {"M's_neighbours_Å": "O 1.66, N 1.75, N 1.75, N 1.77", "X's_neighbours_Å": "Si 1.74, Si 1.77, Si 1.78", "angles_at_X_from_M_degrees": [119, 122], "distances_Å": {"M–X": 1.77}, "Bader_charges": {"M": 3.12, "X": -2.3}, "gap_at_Γ_eV": {"r²SCAN+rVV10": 4.68, "PBE0-D3(BJ)": 6.46}}, "before the top": {"distances_Å": {"M–X": 1.76, "M–Y": 4.85, "Y–H": 1.02, "X–H": 5.52}, "Bader_charges": {"M": 3.12, "X": -2.3, "Y": -1.23, "H": 0.43}, "Y's_neighbours_Å": "H 1.02, H 1.02, H 1.02", "gap_at_Γ_eV": {"r²SCAN+rVV10": 4.72, "PBE0-D3(BJ)": 6.51}}, "top": {"distances_Å": {"M–X": 2.07, "M–Y": 1.91, "Y–H": 1.46, "X–H": 1.15}, "Bader_charges": {"M": 3.08, "X": -2.1, "Y": -1.54, "H": 0.49}, "gap_at_Γ_eV": {"r²SCAN+rVV10": 4.24, "PBE0-D3(BJ)": 6.05}}, "products": {"distances_Å": {"M–X": 2.71, "M–Y": 1.72, "Y–H": 3.32, "X–H": 1.02}, "Bader_charges": {"M": 3.1, "X": -1.98, "Y": -1.6, "H": 0.45}, "Y's_neighbours_Å": "H 1.01, H 1.01, Si 1.72", "gap_at_Γ_eV": {"r²SCAN+rVV10": 4.45, "PBE0-D3(BJ)": 6.26}}, "atoms_about_M_at_the_top_Å": "Si(M) 0.00 0.00 0.00; N 0.03 0.55 -1.67; O -1.52 -0.90 -0.19; N -0.67 0.84 1.45; N(Y) 1.62 0.71 0.73; H(H) 1.85 -0.71 0.49; N(X) 1.42 -1.49 -0.25; H -0.88 0.16 2.19; H 1.37 1.42 1.41; H 2.42 1.04 0.20; Si 1.39 1.52 -2.04; Si -2.95 -0.07 -0.40; Si -1.90 1.96 1.22; Si -1.34 0.14 -2.68; O 2.63 0.47 -1.81; Si 2.77 -1.11 -1.43; Si 1.55 -2.78 0.95; O 1.48 2.82 -1.02; N 0.00 -3.48 1.38; O 2.20 -2.04 2.25; H 2.44 0.46 2.91; N 4.18 -1.39 -0.55; H 4.41 1.41 1.12; H 4.52 -0.26 1.67", "rates": {"25 °C": {"log10_prefactor_per_s": 13.0, "log10_rate_once_there_per_s": -40.7, "log10_rate_at_1_bar_per_s": -40.7, "its_range_over_the_methods": [-44.2, -38.6], "free_energy_of_reaction_eV": 1.79}, "400 °C": {"log10_prefactor_per_s": 12.1, "log10_rate_once_there_per_s": -11.7, "log10_rate_at_1_bar_per_s": -15.0, "its_range_over_the_methods": [-17.2, -14.5], "free_energy_of_reaction_eV": 2.42}, "900 °C": {"log10_prefactor_per_s": 11.8, "log10_rate_once_there_per_s": -1.9, "log10_rate_at_1_bar_per_s": -6.6, "its_range_over_the_methods": [-7.8, -6.3], "free_energy_of_reaction_eV": 3.21}}}}, {"cell": 3, "atoms_M_and_X": [10, 86], "chosen_for": "a low top", "outcome": "The path has one saddle. The barrier counts from another minimum of the molecule's, which lies 0.61 eV under the path's start. That minimum was found close by in another search, which may not be among these runs. With the rest of the film held, the reacting atoms have no unstable vibration at the top, so their softest stands in for it, and any rate is rougher.", "over_the_free_gas_and_the_bare_film_eV": {"before the top": {"r²SCAN+rVV10": -0.6, "r²SCAN": -0.34, "rev-vdW-DF2": -0.52, "PBE0-D3(BJ)": -0.59}, "top": {"r²SCAN+rVV10": 0.35, "r²SCAN": 0.6, "rev-vdW-DF2": 0.48, "PBE0-D3(BJ)": 0.31}, "products": {"r²SCAN+rVV10": -0.64, "r²SCAN": -0.39, "rev-vdW-DF2": -0.4, "PBE0-D3(BJ)": -0.65}}, "barrier_eV": {"r²SCAN+rVV10": 0.94, "r²SCAN": 0.94, "rev-vdW-DF2": 1.0, "PBE0-D3(BJ)": 0.9}, "r²SCAN+rVV10": {"zero-point_energies_to_add_eV": {"before the top": 0.09, "top": 0.13, "products": 0.14}, "bare_film": {"M's_neighbours_Å": "O 1.64, N 1.77, N 1.80, C 1.84", "X's_neighbours_Å": "Si 1.75, Si 1.76, Si 1.80", "angles_at_X_from_M_degrees": [111, 131], "distances_Å": {"M–X": 1.8}, "Bader_charges": {"M": 3.03, "X": -2.29}, "gap_at_Γ_eV": {"r²SCAN+rVV10": 4.68, "PBE0-D3(BJ)": 6.46}}, "before the top": {"distances_Å": {"M–X": 1.8, "M–Y": 3.95, "Y–H": 1.02, "X–H": 5.35}, "Bader_charges": {"M": 3.03, "X": -2.3, "Y": -1.23, "H": 0.43}, "Y's_neighbours_Å": "H 1.02, H 1.02, H 1.02", "gap_at_Γ_eV": {"r²SCAN+rVV10": 4.72, "PBE0-D3(BJ)": 6.51}}, "top": {"distances_Å": {"M–X": 2.69, "M–Y": 1.84, "Y–H": 1.03, "X–H": 2.03}, "Bader_charges": {"M": 3.06, "X": -2.23, "Y": -1.5, "H": 0.51}, "gap_at_Γ_eV": {"r²SCAN+rVV10": 4.0, "PBE0-D3(BJ)": 5.75}}, "products": {"distances_Å": {"M–X": 2.96, "M–Y": 1.71, "Y–H": 2.46, "X–H": 1.02}, "Bader_charges": {"M": 3.07, "X": -1.99, "Y": -1.63, "H": 0.45}, "Y's_neighbours_Å": "H 1.01, H 1.02, Si 1.71", "gap_at_Γ_eV": {"r²SCAN+rVV10": 4.75, "PBE0-D3(BJ)": 6.51}}, "atoms_about_M_at_the_top_Å": "Si(M) 0.00 0.00 0.00; O -0.18 1.46 0.65; N 1.62 -0.49 -0.44; C -0.94 0.09 -1.55; N(Y) -1.23 -0.99 0.95; H(H) -1.04 -0.77 1.93; H -0.47 0.87 -2.16; H -2.17 -0.70 0.69; H -1.98 0.40 -1.37; H -1.19 -2.02 0.79; N(X) 0.84 -0.26 2.54; Si 1.02 2.53 0.75; C 2.56 1.64 1.25; Si 2.03 0.83 2.82; O -0.74 -3.65 0.17; O 0.15 -2.88 2.68; Si 0.59 -1.52 3.61; H -1.54 -0.70 4.09; O 1.77 2.07 3.91; N 3.54 0.18 3.38; C -0.81 -1.08 4.80; O 1.97 -1.81 4.47", "rates": {"25 °C": {"log10_prefactor_per_s": 11.2, "log10_rate_once_there_per_s": -4.7, "log10_rate_at_1_bar_per_s": -4.7, "its_range_over_the_methods": [-7.5, -4.0], "free_energy_of_reaction_eV": -0.03}, "400 °C": {"log10_prefactor_per_s": 11.4, "log10_rate_once_there_per_s": 4.3, "log10_rate_at_1_bar_per_s": 1.0, "its_range_over_the_methods": [-0.9, 1.3], "free_energy_of_reaction_eV": 0.61}, "900 °C": {"log10_prefactor_per_s": 11.3, "log10_rate_once_there_per_s": 7.3, "log10_rate_at_1_bar_per_s": 2.6, "its_range_over_the_methods": [1.5, 2.8], "free_energy_of_reaction_eV": 1.43}}}}, {"cell": 3, "atoms_M_and_X": [21, 83], "chosen_for": "being typical", "outcome": "The path has one saddle. The barrier counts from another minimum of the molecule's, which lies 1.12 eV under the path's start. The molecule rests on another atom than M, and the barrier includes its move from there, where it may split more easily. The products' lowest form is 1.54 eV under the path's own end. M and X are still bonded at the path's end, so any barrier to their parting isn't included.", "over_the_free_gas_and_the_bare_film_eV": {"before the top": {"r²SCAN+rVV10": 1.53, "r²SCAN": 1.84, "rev-vdW-DF2": 1.54, "PBE0-D3(BJ)": 1.47}, "top": {"r²SCAN+rVV10": 3.53, "r²SCAN": 3.83, "rev-vdW-DF2": 3.46, "PBE0-D3(BJ)": 3.44}, "products": {"r²SCAN+rVV10": 1.41, "r²SCAN": 1.69, "rev-vdW-DF2": 1.58, "PBE0-D3(BJ)": 1.3}}, "barrier_eV": {"r²SCAN+rVV10": 1.99, "r²SCAN": 2.0, "rev-vdW-DF2": 1.92, "PBE0-D3(BJ)": 1.97}, "r²SCAN+rVV10": {"zero-point_energies_to_add_eV": {"before the top": 0.19, "top": 0.03, "products": 0.17}, "top's_imaginary_wavenumber_with_the_rest_of_the_film_held_per_cm": 1185, "bare_film": {"M's_neighbours_Å": "O 1.63, N 1.74, N 1.77, C 1.89", "X's_neighbours_Å": "Si 1.72, Si 1.77, Si 1.80", "angles_at_X_from_M_degrees": [107, 122], "distances_Å": {"M–X": 1.77}, "Bader_charges": {"M": 3.03, "X": -2.31}, "gap_at_Γ_eV": {"r²SCAN+rVV10": 4.68, "PBE0-D3(BJ)": 6.46}}, "before the top": {"distances_Å": {"M–X": 1.77, "M–Y": 3.22, "Y–H": 1.04, "X–H": 1.63}, "Bader_charges": {"M": 3.03, "X": -2.29, "Y": -1.46, "H": 0.51}, "Y's_neighbours_Å": "H 1.02, H 1.02, H 1.04, Si 1.90", "other_bonds_changed": {"made": {"Si–N(Y)": 1}}, "gap_at_Γ_eV": {"r²SCAN+rVV10": 4.64, "PBE0-D3(BJ)": 6.37}}, "top": {"distances_Å": {"M–X": 1.99, "M–Y": 1.88, "Y–H": 1.36, "X–H": 1.22}, "Bader_charges": {"M": 3.02, "X": -2.15, "Y": -1.49, "H": 0.51}, "gap_at_Γ_eV": {"r²SCAN+rVV10": 4.62, "PBE0-D3(BJ)": 6.39}}, "products": {"distances_Å": {"M–X": 3.32, "M–Y": 1.81, "Y–H": 3.37, "X–H": 1.02}, "Bader_charges": {"M": 3.04, "X": -1.93, "Y": -1.8, "H": 0.39}, "Y's_neighbours_Å": "H 1.03, H 1.04, Si 1.81, Si 1.83", "other_bonds_changed": {"made": {"Si–N(Y)": 1}}, "gap_at_Γ_eV": {"r²SCAN+rVV10": 4.1, "PBE0-D3(BJ)": 5.84}}, "atoms_about_M_at_the_top_Å": "Si(M) 0.00 0.00 0.00; O 0.53 0.31 1.56; N 0.02 1.67 -0.65; N(Y) -0.98 -0.29 -1.58; C 1.43 -1.27 -0.13; N(X) -1.72 -0.81 0.56; H(H) -1.91 -0.48 -0.60; H -0.92 -1.17 -2.06; H -1.02 0.43 -2.29; Si 1.23 1.72 -1.96; Si -1.36 -2.51 0.42; Si -0.20 1.08 2.75; Si -1.52 2.46 -0.84; Si 0.97 -2.52 -1.55; O -1.80 1.16 2.30; O -0.20 -2.80 1.53; Si -2.70 -0.16 1.93; O -3.00 1.66 -0.89; C -0.80 -3.23 -1.25; O 0.83 -1.77 -3.05; O 1.19 0.80 -3.33; Si 0.62 -0.52 -4.09; O -2.63 -1.22 3.16; O -2.61 -1.43 -3.21; Si -2.04 -2.87 -2.67; N -2.74 -3.42 0.83; H -4.49 -0.14 0.34", "rates": {"25 °C": {"log10_prefactor_per_s": 15.3, "log10_rate_once_there_per_s": -18.4, "log10_rate_at_1_bar_per_s": -55.4, "its_range_over_the_methods": [-60.6, -53.9], "free_energy_of_reaction_eV": 2.06}, "400 °C": {"log10_prefactor_per_s": 14.2, "log10_rate_once_there_per_s": -0.8, "log10_rate_at_1_bar_per_s": -22.2, "its_range_over_the_methods": [-24.5, -21.5], "free_energy_of_reaction_eV": 2.75}, "900 °C": {"log10_prefactor_per_s": 13.9, "log10_rate_once_there_per_s": 5.3, "log10_rate_at_1_bar_per_s": -10.7, "its_range_over_the_methods": [-12.0, -10.3], "free_energy_of_reaction_eV": 3.63}}}}, {"cell": 3, "atoms_M_and_X": [31, 94], "chosen_for": "being typical", "outcome": "The path has one saddle. The products' lowest form is 0.44 eV under the path's own end. M and X stay bonded in the products.", "over_the_free_gas_and_the_bare_film_eV": {"before the top": {"r²SCAN+rVV10": -0.63, "r²SCAN": -0.41, "rev-vdW-DF2": -0.64, "PBE0-D3(BJ)": -0.63}, "top": {"r²SCAN+rVV10": 2.19, "r²SCAN": 2.45, "rev-vdW-DF2": 2.18, "PBE0-D3(BJ)": 2.17}, "products": {"r²SCAN+rVV10": 1.68, "r²SCAN": 1.94, "rev-vdW-DF2": 1.73, "PBE0-D3(BJ)": 1.61}}, "barrier_eV": {"r²SCAN+rVV10": 2.82, "r²SCAN": 2.86, "rev-vdW-DF2": 2.82, "PBE0-D3(BJ)": 2.8}, "r²SCAN+rVV10": {"zero-point_energies_to_add_eV": {"before the top": 0.05, "top": 0.01, "products": 0.13}, "top's_imaginary_wavenumber_with_the_rest_of_the_film_held_per_cm": 531, "bare_film": {"M's_neighbours_Å": "O 1.66, O 1.66, N 1.73, C 1.89", "X's_neighbours_Å": "Si 1.70, Si 1.73, Si 1.74", "angles_at_X_from_M_degrees": [116, 118], "distances_Å": {"M–X": 1.73}, "Bader_charges": {"M": 3.09, "X": -2.32}, "gap_at_Γ_eV": {"r²SCAN+rVV10": 4.68, "PBE0-D3(BJ)": 6.46}}, "before the top": {"distances_Å": {"M–X": 1.73, "M–Y": 4.77, "Y–H": 1.02, "X–H": 4.84}, "Bader_charges": {"M": 3.09, "X": -2.32, "Y": -1.2, "H": 0.4}, "Y's_neighbours_Å": "H 1.02, H 1.02, H 1.02", "gap_at_Γ_eV": {"r²SCAN+rVV10": 4.61, "PBE0-D3(BJ)": 6.41}}, "top": {"distances_Å": {"M–X": 1.92, "M–Y": 1.94, "Y–H": 1.47, "X–H": 1.16}, "Bader_charges": {"M": 3.08, "X": -2.15, "Y": -1.47, "H": 0.51}, "gap_at_Γ_eV": {"r²SCAN+rVV10": 4.48, "PBE0-D3(BJ)": 6.28}}, "products": {"distances_Å": {"M–X": 1.97, "M–Y": 1.82, "Y–H": 3.53, "X–H": 1.03}, "Bader_charges": {"M": 3.07, "X": -2.02, "Y": -1.49, "H": 0.46}, "Y's_neighbours_Å": "H 1.01, H 1.02, Si 1.82", "gap_at_Γ_eV": {"r²SCAN+rVV10": 4.07, "PBE0-D3(BJ)": 5.91}}, "atoms_about_M_at_the_top_Å": "Si(M) 0.00 0.00 0.00; O -0.09 1.34 -1.01; O 1.41 -0.78 0.48; N(X) -1.46 -1.20 0.34; N(Y) 0.07 -1.16 -1.54; H(H) -1.02 -1.60 -0.65; C -0.36 0.76 1.84; H -0.92 -0.03 2.33; H 1.01 -1.49 -1.74; H -0.33 -0.83 -2.42; H -1.03 1.62 1.76; Si 2.71 0.09 0.75; Si -2.99 -0.65 -0.28; Si -1.06 -2.63 1.33; H -0.08 -3.05 -0.80; O -2.96 0.96 -0.53; O -0.15 -2.13 2.62; N -0.28 -3.52 0.08; O -2.86 -1.34 -1.76; N -4.30 -1.06 0.80", "rates": {"25 °C": {"log10_prefactor_per_s": 11.7, "log10_rate_once_there_per_s": -36.0, "log10_rate_at_1_bar_per_s": -36.0, "its_range_over_the_methods": [-36.9, -35.6], "free_energy_of_reaction_eV": 2.28}, "400 °C": {"log10_prefactor_per_s": 10.9, "log10_rate_once_there_per_s": -10.3, "log10_rate_at_1_bar_per_s": -11.8, "its_range_over_the_methods": [-13.7, -11.6], "free_energy_of_reaction_eV": 2.93}, "900 °C": {"log10_prefactor_per_s": 10.6, "log10_rate_once_there_per_s": -1.5, "log10_rate_at_1_bar_per_s": -4.6, "its_range_over_the_methods": [-5.7, -4.5], "free_energy_of_reaction_eV": 3.75}}}, "doubts": ["Some of these results are doubtful; see the notes after them."], "notes_on_the_results": {"doubts": ["The path's own end is only 0.07 eV under its top, so the way on to the products' lowest form may pass higher."]}}], "run_times": ["r²SCAN+rVV10 relaxation of the film alone, in VASP, 3 runs (122 atoms): 182 to 243 s each on 16 vCPUs (AMD EPYC, Intel Xeon).", "a search for the reaction's paths with the learned potential PET-MAD and D3(BJ), 3 runs (126 atoms): 4,321 to 5,206 s each on 8 vCPUs (AMD EPYC).", "r²SCAN+rVV10 search for the saddle and its two sides, in VASP, with the learned potential PET-MAD choosing the steps, 5 runs (126 atoms): 1,276 to 2,861 s each on 16 vCPUs (AMD EPYC, Intel Xeon).", "r²SCAN+rVV10 relaxation of the products, in VASP, with the learned potential PET-MAD choosing the steps, 5 runs (126 atoms): 181 to 331 s each on 16 vCPUs (AMD EPYC, Intel Xeon).", "r²SCAN+rVV10 relaxation of the film once the gas is taken out, in VASP, with the learned potential PET-MAD choosing the steps, 5 runs (122 atoms): 233 to 726 s each on 16 vCPUs (AMD EPYC, Intel Xeon).", "a search for the molecule's other poses with the learned potential PET-MAD and D3(BJ), 5 runs (126 atoms): 86 to 226 s each on 4 vCPUs (AMD EPYC, Intel Xeon).", "single points in r²SCAN+rVV10, then rev-vdW-DF2, then r²SCAN, then PBE0-D3(BJ), in VASP, 17 runs (4 to 126 atoms): 165 to 2,110 s each on 16 vCPUs (AMD EPYC, Intel Xeon).", "r²SCAN+rVV10 vibrations of the reacting atoms, by finite differences, in VASP, 20 runs (122 to 126 atoms): 544 to 2,400 s each on 16 vCPUs (AMD EPYC, Intel Xeon).", "r²SCAN+rVV10 single points with no spin, opposed spins and as a triplet, in VASP, 10 runs (126 atoms): 576 to 1,616 s each on 16 vCPUs (AMD EPYC, Intel Xeon).", "r²SCAN+rVV10 relaxation and vibrations of the free gas, in VASP (4 atoms): 650 s on 16 vCPUs (Intel Xeon)."]}